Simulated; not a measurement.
{"formula": "Ag3VO4", "space_group": "C2/c", "property": "the paramagnet's gap, local moments and mass enhancement, from its d electrons' repulsion", "method": {"name": "DFT+DMFT, starting from the crystal as relaxed in r²SCAN", "program": "w2dynamics 1.1.5; Quantum ESPRESSO 7.5; TRIQS 4.0.2", "settings": {"double_counting": "following", "bands": "pbesol", "kelvin": 600, "anion_u": true}, "run_in": "PBEsol+DMFT at 600 K", "by_quantity": ["band gap: PBEsol+DMFT at 600 K, paramagnetic"], "in_general": "Dynamical mean-field theory solves open d shells' density–density repulsion by quantum Monte Carlo, without magnetic order, spin–orbit coupling or correlations between atoms. It starts from DFT, with a fixed U lowering anions' p levels. U is from linear response (±0.5 eV), and J 70% of the atom's. Gaps are mostly within 1 eV of measurement (Fe₂O₃'s is nearly doubled), γ within about threefold. Some Mott insulators stay metallic. This calculation starts from PBEsol's bands. In our tests its gaps on r²SCAN's and PBEsol's bands differed by up to about 0.8 eV, either way. On r²SCAN's its γ was lower in 9 of 10 metals, typically by 15%, and so further below measurement in 8. On r²SCAN's bands over a third of the high-spin oxides of Mn, Fe and Co didn't settle, and so got no values. On PBEsol's, the fluoride MnF₂'s gap is 2 to 4 eV too narrow. Quantum ESPRESSO gives the bands and U. TRIQS gives the orbitals and lattice sums, and w2dynamics the Monte Carlo, which TRIQS repeats. Our own scripts run the loop, fit the self-energy, and derive gaps, masses and γ.", "caveats": ["A broad band may give none, though it holds many states. The gap is found from a self-energy that is continued from imaginary frequencies, so gaps that differ by under about 0.4 eV may differ only by noise.", "Hund's coupling, the double counting and the use of a U on anions were chosen here to suit measured gaps, masses and heat capacities, perhaps including this crystal's."]}, "structure": {"cell": {"a": 10.083, "b": 4.986, "c": 10.202, "beta": 115.64}, "sites": [["Ag", "4a", 0, 0, 0], ["Ag", "8f", 0.2378, 0.4528, 0.0945], ["V", "4e", 0, 0.5358, 0.25], ["O", "8f", 0.0931, 0.3329, 0.3979], ["O", "8f", 0.1207, 0.2653, 0.7127]], "relaxed_in": "r²SCAN", "starting_structure": "a measured one from the Crystallography Open Database"}, "values": {"paramagnet's_state_by_DMFT_(insulator_semimetal_bad_metal_damped_metal_or_Fermi_liquid)": "insulator", "paramagnet's_gap_by_DMFT_in_eV": 1.2, "magnetic_ions'_share_of_the_states_at_the_poorer_edge_of_the_gap_by_DMFT_taken_as_0_if_there_is_no_gap_or_a_wide_band_sets_it_in_%": 0, "mass_enhancement_by_DMFT": null, "electronic_heat_capacity_coefficient_γ_by_DMFT_per_formula_unit_in_mJ/(mol_K²)": null, "paramagnet's_largest_lasting_local_moment_along_one_axis_by_DMFT_in_μB": 0, "largest_instantaneous_local_moment_along_one_axis_by_DMFT_in_μB": 1.51}, "notes_on_the_results": {"notes": ["DFT+DMFT of the paramagnet at 600 K, by w2dynamics and TRIQS on Quantum ESPRESSO's PBEsol bands without spin. The p levels are lowered by a fixed U, from linear response in other compounds: 8 eV on O. The d shells have U from linear response and J at 70% of the free atom's: 5.3 and 0.64 eV for V. Those of Ag1 and Ag2 have too few states just above or just below the Fermi level to count as open, and were left as bands.", "The paramagnet is an insulator, with a gap of 1.2 eV, where the bands have a gap of 1.2 eV. In their nearest 0.5 eV, the main bodies of states are 4% V d on the filled side and 64% V d on the empty one.", "V's d shell holds 2.70 electrons with its share of the bonds (2.89 in the bands), and that number fluctuates by ±1.01. Electrons in each orbital, lowest level first (x lies along a, and z at right angles to a and b): e 0.53; e 0.55; t₂ (dxy) 0.53; t₂ 0.54; t₂ (dyz) 0.54.", "V's moment is 1.51 μB at any instant, as a root mean square along one axis, and 0.00 μB of that lasts rather than being screened. Its d states peak at about −6.3, +1.0 and +2.6 eV from the middle of the gap. Peaks that lie over 1 eV away are rough, and may merge. A broad band may give none, though it holds many states. The gap is found from a self-energy that is continued from imaginary frequencies, so gaps that differ by under about 0.4 eV may differ only by noise."]}, "run_times": {"this_calculation": ["Quantum ESPRESSO, DFPT@PBEsol linear-response Hubbard U with its ground state (16 atoms, 1 perturbed atom, coarse k- and q-meshes): 69 min on 16 vCPUs (AMD EPYC)."]}}